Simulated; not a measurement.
{"formula": "Pb0.486Sr0.514Te", "space_group": "Fm-3m", "property": "random alloy", "of": {"alloy": "Pb1-xSrxTe", "x": 0.514}, "method": {"name": "r²SCAN+rVV10 on a special quasirandom cell of 70 atoms, at 0 K and without the entropy of mixing; the gap is HSE06's without spin–orbit coupling, self-consistent on one k-point, plus what a dense mesh adds in the end members, and with degenerate band edges averaged", "program": "The DFT code, and icet 4.0 for the arrangement", "known_error": "In our tests on seven alloys with a gap and no moments, whose interaction parameters were between 0 and 0.25 eV, those lay 0.03 eV from measured or fitted values on average, usually above."}, "notes": ["The distances are means over each shared site's 6 nearest atoms.", "Our list of phases has no other structure of this formula, so none was compared."], "structure": {"cell": {"a": 6.592}, "sites": [[{"Pb": 0.486, "Sr": 0.514}, "4a", 0, 0, 0], ["Te", "4b", 0.5, 0.5, 0.5]], "relaxed_in": "r²SCAN+rVV10", "starting_structure": "one between the relaxed PbTe and SrTe, both begun in the structure of PbTe, which is a measured one from the Crystallography Open Database"}, "values": {"band_gap_eV": null, "end_members_gaps_in_this_structure_eV": {"PbTe": 1.15, "SrTe": 2.44}, "mixing_energy_meV_per_atom": 15.4, "interaction_parameter_eV_per_shared_site": 0.124, "formation_energy_eV_per_atom": -1.272, "density_g_per_cm3": 6.34, "volume_Å3_per_atom": 35.8, "volume_above_vegards_law_percent": 0.5, "mean_nearest_neighbour_distances_Å": {"Pb–Te": 3.28, "Sr–Te": 3.31}}, "ground_state": {"method": "r²SCAN+rVV10", "program": "dft", "energy_above_hull_meV_per_atom": 15}, "notes_on_the_results": {"notes": ["Its gap in HSE06 has no value. Taken as they stand, this cell's levels give 2.35 eV, but that is 0.5 eV above the line between the end members' gaps, and so small a cell probably lacks the clusters that would narrow it.", "The structure is the supercell's average, in PbTe's symmetry, and the atoms lie up to 0.07 Å from its sites. A learned potential took the relaxation's first steps, and DFT finished it.", "The formation energy is relative to fcc Pb, fcc Sr (ferromagnetic in r²SCAN+rVV10, unlike the real metal; the moments lower it by about 8 meV per atom) and trigonal Te."]}, "run_times": {"this_property": ["r²SCAN+rVV10 single point, 7 runs (2 atoms): from 5 s (5×5×5 k-mesh, spin-polarised) to 10 s (8×8×8 k-mesh) on 4 vCPUs, summing to 48 s.", "r²SCAN+rVV10 relaxation, 5 runs (2 atoms): from 6 s (5×5×5 k-mesh, 4 steps) to 11 s (5×5×5 k-mesh, 5 steps) on 4 vCPUs, summing to 39 s.", "r²SCAN+rVV10 relaxation (70 atoms, 2×2×2 k-mesh, 4 steps): 2.2 min on 16 vCPUs (AMD EPYC).", "r²SCAN+rVV10 single point with band energies, 7 runs (2 atoms): from 4 s (5×5×5 k-mesh, bands at 6 k-points) to 7 s (5×5×5 k-mesh, bands at 47 k-points) on 4 vCPUs, summing to 39 s.", "r²SCAN+rVV10 single point with band energies (70 atoms, 1 k-point, bands at 8 k-points): 44 s on 16 vCPUs (AMD EPYC).", "r²SCAN+rVV10+SOC single point with band energies, 4 runs (2 atoms): from 5 s (5×5×5 k-mesh, with a search for the band edges over many further k-points) to 10 s (5×5×5 k-mesh, bands at 9 k-points) on 4 vCPUs, summing to 31 s.", "r²SCAN+rVV10+SOC single point with band energies (70 atoms, 1 k-point, bands at 1 k-point): 95 s on 16 vCPUs (AMD EPYC).", "The learned potential PET-MAD, first guess at the structure, which DFT may not use (2 atoms): 15 s on 4 vCPUs (AMD EPYC).", "The learned potential PET-MAD, relaxations of the shaken end members, with the choice of their supercell (70 atoms): 42 s on 4 vCPUs (AMD EPYC).", "HSE06 single point with band energies, 4 runs (2 atoms, bands at 4 k-points): from 8 s (6×6×6 k-mesh) to 14 s (35 k-points) on 16 vCPUs (AMD EPYC), summing to 39 s.", "icet and the learned potential PET-MAD, search for a special quasirandom structure, and its relaxation to start DFT from (70 atoms): 30 s on 4 vCPUs (AMD EPYC).", "HSE06 single point with unfolded bands (70 atoms, 1 k-point, bands at 3 k-points): 26 min on 32 vCPUs (AMD EPYC).", "Together these used 16 vCPU-hours.", "Of these, the runs added for a random alloy's supercell (methods run: r²SCAN+rVV10, a learned potential, HSE06, r²SCAN+rVV10+SOC) used 15 vCPU-hours.", "A calculation may also rest on runs that weren't added for it.", "Its runs, timed or not, include those on its pure end members."]}}